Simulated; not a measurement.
{"formula": "Ni2PdSe2", "space_group": "I4/mmm", "property": "orbital make-up of the electronic states", "method": {"name": "r²SCAN, with Löwdin's projections of the states", "program": "our DFT code", "known_error": "In our tests on 61 crystals, our DFT code and VASP agreed within 0.05 eV on a centre and 1 point on a share nine times in ten, but another choice of orbitals often changes a share by 10 to 60% of itself, and typically moves a centre by 0.1 eV, or by 0.3 for an early metal's d and 0.7 for a metal's p."}, "notes": ["Our DFT code projects the states on free atoms' orbitals, made orthogonal by Löwdin's method, and our own script averages over energy, so counts and shares are approximate.", "A shell's centre is the mean energy of the middle 80% of its filled states, over all its element's atoms, and its marks are the means around their 10% and 90% points. Its count includes its share of the bonds, so a formally empty shell has one too.", "Energies are from the Fermi level, and states are counted down to −12 eV, or −17 for Se 4p. A shell may have gaps between its marks, so its centre is a mean and needn't be a level. Weight in a distant band can pull a mark far out, and the centre too.", "Densities of states are of both spins, and are converged to about 5%, except beside narrow peaks and in dips. Those at the Fermi level are averaged over about 0.1 eV, so beside a steep edge they take in its tail.", "The rest of the states lies in shells that aren't named, such as most elements' outer s, or in no orbital, as between the atoms. Most metals' empty p shells aren't projected on, so their neighbours' counts and shares take in part of that weight.", "These states are calculated without spin–orbit coupling, which would split Se 4p."], "caution": "The crystal's structure or ground state is in some doubt; see the notes after the results.", "values": {"filled_shells": {"Ni 3d": {"electrons_per_atom": 8.8, "centre_eV": -2.05, "lower_mark_eV": -4.2, "upper_mark_eV": -0.7}, "Pd 4d": {"electrons_per_atom": 9.3, "centre_eV": -2.77, "lower_mark_eV": -5.0, "upper_mark_eV": -1.0}, "Se 4p": {"electrons_per_atom": 4.5, "centre_eV": -4.78, "lower_mark_eV": -6.8, "upper_mark_eV": -1.3}}, "states_at_the_fermi_level_per_eV_per_atom": 0.57, "mean_states_per_eV_per_atom_in_ranges_from_the_fermi_level": {"−1.5 to 0 eV": 1.1, "−0.3 to 0 eV": 0.58, "0 to 0.3 eV": 0.7, "0 to 1.5 eV": 0.51}, "shares_at_the_fermi_level_percent": {"Ni 3d": 50, "Se 4p": 27, "Pd 4d": 15, "the rest": 8}, "states_at_the_fermi_level_per_eV_per_atom_of_its_element": {"Ni 3d": 0.71, "Pd 4d": 0.44, "Se 4p": 0.39}}, "structure": {"cell": {"a": 10.486, "c": 5.692}, "sites": [["Ni", "16k", 0.1527, 0.6527, 0.25], ["Pd", "2a", 0, 0, 0], ["Pd", "2b", 0, 0, 0.5], ["Pd", "4c", 0, 0.5, 0], ["Se", "8h", 0.3296, 0.3296, 0], ["Se", "8i", 0.246, 0, 0]], "relaxed_in": "r²SCAN", "starting_structure": "a calculated one from the Materials Project"}, "ground_state": {"method": "r²SCAN", "program": "our DFT code", "energy_above_hull_meV_per_atom": 19, "magnetic_order": "antiferromagnetic", "kind_of_order_is_decided_in_this_method": false}, "notes_on_the_results": {"notes": ["Within 1.5 eV of the Fermi level the density of states, per eV and atom and averaged over about 0.1 eV, is highest (1.73) at the lower end of that range. Within 1.5 eV of the Fermi level it is lowest (0.33) at the upper end of that range.", "The remaining notes are on the crystal's structure and ground state.", "The magnetic order is undecided, since the lowest states are too close to rank with confidence. DFT often gives a metal weak moments that the real one lacks, so this one's may not be real."]}, "run_times": {"this_property": ["Our DFT code, r²SCAN single point with density of states (40 atoms, 96 k-points, 588-point k-mesh for the density of states, spin-polarised): 11 min on 16 vCPUs (AMD EPYC)."]}}